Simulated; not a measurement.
{"formula": "TiRhBi", "space_group": "F-43m", "property": "large polarons", "method": {"name": "r²SCAN, by Fröhlich's model and Feynman's solution of it, from the band masses, the Born charges and the vibrations at Γ", "program": "dft", "known_error": "In our tests on six simple semiconductors and halides, the electrons' coupling lay within 20% of the value that follows from measurements in five (listed by Devreese, arXiv:cond-mat/0004497) and was half of it in CuCl (whose measured phonon we took from memory), and holes, edges of d or f bands and compounds of Pb, Bi or Po weren't tested."}, "notes": ["Spin–orbit coupling is left out. Where an edge is made of the levels of Bi, other than s levels, it can change that carrier's mass severalfold, and the other values change with the mass.", "Masses are in electron masses, at the polar phonons' energy from each band edge, and α is the Fröhlich coupling. The model leaves out short-range forces, which can trap a carrier whatever its α."], "caution": "Some of these results are doubtful; see the notes after them.", "structure": {"cell": {"a": 6.231}, "sites": [["Ti", "4a", 0, 0, 0], ["Rh", "4c", 0.25, 0.25, 0.25], ["Bi", "4b", 0.5, 0.5, 0.5]], "relaxed_in": "r²SCAN", "starting_structure": "a calculated one from the Open Quantum Materials Database"}, "values": {"electron_frohlich_coupling": 0.293, "electron_polaron_binding_meV": 9.1, "electron_polaron_mass_m_e": 0.8, "hole_frohlich_coupling": 0.321, "hole_polaron_binding_meV": 10.0, "hole_polaron_mass_m_e": 0.99, "mean_longitudinal_polar_phonon_meV": 31}, "ground_state": {"method": "r²SCAN", "program": "dft", "energy_above_hull_meV_per_atom": 0, "magnetic_order": "none"}, "notes_on_the_results": {"notes": ["ε∞ is 19.87 and ε₀ is 29.0, and 1/ε∞ − 1/ε₀, as a mean over directions, is 0.0158. The longitudinal polar modes that screen most lie at about 31 meV.", "Electrons, at X: the conductivity mass is 0.76, and α uses ⟨√m⟩² = 0.78. Summed over the polar modes, α is 0.29, and with a mean phonon of 31 meV the length √(ħ/2mω) is 12.6 Å. The polaron is bound by 9.1 meV, and its mass is 0.80. By direction and band, the masses run from about 0.54 to 1.7 or more, so one mass stands for them only roughly.", "Holes, at Γ: the conductivity mass is 0.93, and α uses ⟨√m⟩² = 0.94, over 3 bands. Summed over the polar modes, α is 0.32, and with a mean phonon of 31 meV the length √(ħ/2mω) is 11.5 Å. The polaron is bound by 10 meV, and its mass is 0.99. By direction and band, the masses run from about 0.25 to 3.5 or more, so one mass stands for them only roughly.", "With so narrow a calculated gap, ε∞ and a light band's mass can be far off, and the polarons' values with them.", "The remaining notes are on the crystal's structure and ground state.", "Spin–orbit coupling narrows the gap in r²SCAN little, if at all. In our tests on such compounds of Pb, Bi or Po, that gap was typically 20 to 30% narrower than HSE06's, which may itself be too wide."]}, "run_times": {"this_property": ["r²SCAN DFPT Γ-point phonons, permittivity and Born charges with their ground state (3 atoms, 6×6×6 k-mesh, further k-points of its own for the field's response): 14 s on 4 vCPUs (AMD EPYC).", "r²SCAN single point with band energies, 3 runs (3 atoms, 7×7×7 k-mesh): from 5 s (bands at 7 k-points) to 6 s (bands at 49 k-points) on 4 vCPUs (AMD EPYC), summing to 17 s.", "Together these used 2.1 vCPU-minutes."]}}